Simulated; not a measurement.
{"formula": "Sr2RuO4", "space_group": "I4/mmm", "property": "sound speeds, the Debye temperature, and rough estimates of the thermal conductivity", "method": {"name": "Christoffel's equation for sound, starting from the crystal as relaxed in vdW-DF3-opt2", "program": "VASP 6.6.1", "run_in": "vdW-DF3-opt2", "by_quantity": ["Debye temperature, longitudinal speed of sound, transverse speed of sound: vdW-DF3-opt2, from the elastic constants"], "in_general": "The elastic constants, from strained cells in the ground state's own method, give the speeds and the Debye temperature. Cahill's model gives the conductivity of a glass, and Slack's formula a rough one for the crystal, with no scattering calculated and the anharmonicity guessed from Poisson's ratio. In our test on 51 measured crystals, with r²SCAN's elastic constants, Slack's was typically off by a factor of 2.6, either way. The ground state's own program gives the stresses. Our own scripts fit the elastic constants to them, and apply the published formulas.", "caveats": ["The ground state's runs didn't search the filling of the open d or f shell, so a state of lower energy, perhaps with a gap, may have been missed."]}, "structure": {"cell": {"a": 3.853, "c": 12.777}, "sites": [["Sr", "4e", 0, 0, 0.3525], ["Ru", "2a", 0, 0, 0], ["O", "4c", 0, 0.5, 0], ["O", "4e", 0, 0, 0.1629]], "relaxed_in": "vdW-DF3-opt2", "starting_structure": "a measured one from the Crystallography Open Database"}, "values": {"longitudinal_sound_speed_of_a_polycrystal_in_km/s": 6.31, "shear_sound_speed_of_a_polycrystal_in_km/s": 3.42, "Debye_mean_of_the_sound_speeds_in_km/s": 3.81, "highest_sound_speed_in_any_direction_in_km/s": 6.6, "lowest_sound_speed_in_any_direction_in_km/s": 3.21, "acoustic_impedance_of_a_polycrystal_in_MRayl": 37.6, "Debye_temperature_from_the_elastic_constants_in_K": 476, "least_lattice_thermal_conductivity_at_300_K_by_Cahill's_model_in_W/(m_K)": 1.09, "lattice_thermal_conductivity_at_300_K_by_Slack's_formula_in_W/(m_K)": null}, "notes_on_the_results": {"notes": ["Sound, from the elastic constants by VASP's vdW-DF3-opt2: in a polycrystal 6.31 km/s lengthwise and 3.42 in shear, from a bulk modulus of 144 GPa, a shear modulus of 69.8 GPa and a density of 5.96 g/cm³. Its acoustic impedance is 37.6 MRayl.", "The three waves' speeds in km/s are 6.60, 3.27 and 3.21 along a; 6.45, 3.27 and 3.27 along c. Over all directions they range from 3.21 to 6.60.", "Debye temperature: 476 K, from a mean speed of 3.81 km/s, which is over the single crystal's directions and weights the slowest waves most.", "Cahill's model gives 1.09 W/(m K) at 300 K for the conductivity that its lattice would have as a glass, which is roughly the least that it could have.", "In vdW-DF3-opt2 it is a metal, whose electrons carry and scatter heat, so Slack's estimate is left out."]}, "run_times": {"this_calculation": ["The learned potential PET-OMat, finite-difference Hessian to precondition DFT's relaxation, 8 runs (28 atoms): 11 to 13 s each on 4 vCPUs (AMD EPYC), summing to 96 s.", "VASP, vdW-DF3-opt2 relaxation in a fixed cell for the elastic constants, 8 runs (28 atoms, 10×10×10 k-mesh, spin-polarised): from 2.4 h (2 steps) to 4.4 h (4 steps) on 32 vCPUs (Intel Xeon), summing to 28 h.", "Together these used 893 vCPU-hours."]}}